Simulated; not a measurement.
{"formula": "Co3O4", "space_group": "Fd-3m", "property": "cell", "units": {"volume": "Å³ per atom", "a": "Å"}, "notes": ["The measured volume is a single paper's, mostly at room temperature, and other papers' can differ from it by 1 or 2%.", "A calculated cell leaves out zero-point and thermal expansion, unless its method names them.", "The starting structure is a measured one from the Crystallography Open Database, with 14 atoms in the primitive cell.", "The ground states with a U are in r²SCAN+U (U = 2.3 eV on Co) and PBE+U (U = 3.32 eV on Co).", "Each ground state has the lowest of a few collinear magnetic orders, which needn't be the real crystal's.", "A method without structure_from relaxed the crystal itself. Its time sums all of its runs on this crystal, with any search of magnetic orders. A method with structure_from starts from that ground state, whose runs its time leaves out, and so does one with relaxed_again_from, which then relaxes the crystal by its own method. Runs on elements and free atoms, which many crystals share, are mostly left out too. Machines differ, so like runs' times can differ severalfold. K-points are counted before symmetry."], "caution": "Some of these results are doubtful; see the notes after them.", "calculated": {"the local density approximation": [{"method": "LDA", "program": "our DFT code", "notes": ["The ground state's runs didn't search the filling of the open d or f shell, so a state of lower energy, perhaps with a gap, may have been missed."], "values": {"volume": 8.77, "a": 7.89}, "magnetic_order": "antiferromagnetic", "vCPU_hours": 1.3, "longest_run": "Our DFT code, LDA single point with band energies (14 atoms, 9×9×9 k-mesh, bands at 46 k-points, spin-polarised): 82 s on 4 vCPUs (Intel Xeon)"}], "GGAs": [{"method": "AM05", "program": "VASP 6.6.1", "values": {"volume": 9.08, "a": 7.983}, "magnetic_order": "antiferromagnetic"}, {"method": "BLYP", "program": "our DFT code", "values": {"volume": 9.86, "a": 8.205}, "magnetic_order": "antiferromagnetic", "vCPU_hours": 0.63, "longest_run": "Our DFT code, BLYP single point (14 atoms, 5×5×5 k-mesh, spin-polarised, light settings): 1.8 min on 4 vCPUs (Intel Xeon)"}, {"method": "PBE", "program": "our DFT code", "values": {"volume": 9.5, "a": 8.102}, "magnetic_order": "antiferromagnetic", "vCPU_hours": 0.78, "longest_run": "Our DFT code, PBE single point (14 atoms, 5×5×5 k-mesh, spin-polarised, light settings): 3.4 min on 4 vCPUs (Intel Xeon)"}, {"method": "PBEsol", "program": "our DFT code", "values": {"volume": 9.09, "a": 7.984}, "magnetic_order": "antiferromagnetic", "vCPU_hours": 0.38, "longest_run": "Our DFT code, PBEsol single point (14 atoms, 5×5×5 k-mesh, spin-polarised, light settings): 55 s on 4 vCPUs (Intel Xeon)"}, {"method": "revPBE", "program": "our DFT code", "values": {"volume": 9.71, "a": 8.161}, "magnetic_order": "antiferromagnetic", "vCPU_hours": 0.76, "longest_run": "Our DFT code, revPBE single point (14 atoms, 5×5×5 k-mesh, spin-polarised, light settings): 2.8 min on 4 vCPUs (Intel Xeon)"}, {"method": "RPBE", "program": "our DFT code", "values": {"volume": 9.79, "a": 8.184}, "magnetic_order": "antiferromagnetic", "vCPU_hours": 0.67, "longest_run": "Our DFT code, RPBE single point (14 atoms, 5×5×5 k-mesh, spin-polarised, light settings): 1.9 min on 4 vCPUs (Intel Xeon)"}, {"method": "PBEsol, at 300 K with vibrations, on the crystal relaxed again in that", "program": "Our DFT code; the learned potential PET-OMat", "relaxed_again_from": "r²SCAN+U", "calculation": "quasi-harmonic phonons", "magnetic_order_of_its_ground_state": "antiferromagnetic", "notes": ["Learned potentials only chose its wavevectors and screened its stability."], "values": {"volume": 9.15}, "details": {"volume": "and 9.07 without them"}, "vCPU_hours": 147, "longest_run": "Our DFT code, PBEsol single point (56 atoms, 120 k-points, spin-polarised): 42 min on 16 vCPUs (Intel Xeon)"}], "GGAs with dispersion forces": [{"method": "BEEF-vdW", "program": "VASP 6.6.1", "values": {"volume": 9.71, "a": 8.163}, "magnetic_order": "antiferromagnetic"}, {"method": "optB86b-vdW", "program": "VASP 6.6.1", "values": {"volume": 9.31, "a": 8.05}, "magnetic_order": "antiferromagnetic"}, {"method": "optB88-vdW", "program": "VASP 6.6.1", "values": {"volume": 9.44, "a": 8.087}, "magnetic_order": "antiferromagnetic"}, {"method": "PBE+D3", "program": "our DFT code", "caution": "Some of these results are doubtful; see the notes after them.", "values": {"volume": 9.34, "a": 8.057}, "magnetic_order": "antiferromagnetic", "vCPU_hours": 0.46, "longest_run": "Our DFT code, PBE+D3 single point (14 atoms, 5×5×5 k-mesh, spin-polarised, light settings): 92 s on 4 vCPUs (Intel Xeon)"}, {"method": "rev-vdW-DF2", "program": "VASP 6.6.1", "values": {"volume": 9.34, "a": 8.056}, "magnetic_order": "antiferromagnetic"}, {"method": "revPBE+D3", "program": "our DFT code", "caution": "Some of these results are doubtful; see the notes after them.", "values": {"volume": 9.37, "a": 8.067}, "magnetic_order": "antiferromagnetic", "vCPU_hours": 0.61, "longest_run": "Our DFT code, revPBE+D3 single point (14 atoms, 5×5×5 k-mesh, spin-polarised, light settings): 1.7 min on 4 vCPUs (Intel Xeon)"}, {"method": "rVV10", "program": "VASP 6.6.1", "values": {"volume": 9.68, "a": 8.155}, "magnetic_order": "antiferromagnetic"}, {"method": "vdW-DF-cx", "program": "VASP 6.6.1", "values": {"volume": 9.19, "a": 8.013}, "magnetic_order": "antiferromagnetic"}, {"method": "vdW-DF2", "program": "VASP 6.6.1", "values": {"volume": 10.16, "a": 8.287}, "magnetic_order": "antiferromagnetic"}, {"method": "vdW-DF3-opt2", "program": "VASP 6.6.1", "values": {"volume": 9.3, "a": 8.045}, "magnetic_order": "antiferromagnetic"}], "meta-GGAs": [{"method": "LAK", "program": "VASP 6.6.1", "values": {"volume": 9.7, "a": 8.16}, "magnetic_order": "antiferromagnetic"}, {"method": "MS2", "program": "VASP 6.6.1", "values": {"volume": 9.37, "a": 8.065}, "magnetic_order": "antiferromagnetic"}, {"method": "revTPSS", "program": "VASP 6.6.1", "values": {"volume": 9.35, "a": 8.06}, "magnetic_order": "antiferromagnetic"}, {"method": "r²SCAN", "program": "our DFT code", "values": {"volume": 9.3, "a": 8.045}, "magnetic_order": "antiferromagnetic", "vCPU_hours": 1.8, "longest_run": "Our DFT code, r²SCAN single point with band energies (28 atoms, 256 k-points, bands at 47 k-points, spin-polarised): 95 s on 16 vCPUs (Intel Xeon)"}, {"method": "r²SCAN", "program": "VASP 6.6.1", "values": {"volume": 9.32, "a": 8.051}, "magnetic_order": "antiferromagnetic"}, {"method": "r²SCAN+D3", "program": "our DFT code", "caution": "Some of these results are doubtful; see the notes after them.", "values": {"volume": 9.23, "a": 8.024}, "magnetic_order": "antiferromagnetic", "vCPU_hours": 1.7, "longest_run": "Our DFT code, r²SCAN+D3 single point with band energies (28 atoms, 256 k-points, bands at 62 k-points, spin-polarised): 83 s on 16 vCPUs (Intel Xeon)"}, {"method": "r²SCAN+D4", "program": "our DFT code", "values": {"volume": 9.24, "a": 8.028}, "magnetic_order": "antiferromagnetic", "vCPU_hours": 1.6, "longest_run": "Our DFT code, r²SCAN+D4 single point with band energies (28 atoms, 256 k-points, bands at 62 k-points, spin-polarised): 82 s on 16 vCPUs (Intel Xeon)"}, {"method": "r²SCAN+rVV10", "program": "our DFT code", "values": {"volume": 9.22, "a": 8.023}, "magnetic_order": "antiferromagnetic", "vCPU_hours": 1.9, "longest_run": "Our DFT code, r²SCAN+rVV10 single point with band energies (28 atoms, 256 k-points, bands at 47 k-points, spin-polarised): 2.0 min on 16 vCPUs (Intel Xeon)"}], "functionals with a Hubbard U": [{"method": "PBE+U", "program": "our DFT code", "values": {"volume": 9.71, "a": 8.163}, "magnetic_order": "antiferromagnetic", "vCPU_hours": 1.8, "longest_run": "Our DFT code, PBE+U single point (14 atoms, 4×4×4 k-mesh, spin-polarised): 2.2 min on 4 vCPUs (Intel Xeon)"}, {"method": "r²SCAN+U", "program": "our DFT code", "values": {"volume": 9.44, "a": 8.084}, "magnetic_order": "antiferromagnetic", "vCPU_hours": 4.3, "longest_run": "Our DFT code, r²SCAN+U single point (14 atoms, 5×5×5 k-mesh, spin-polarised, light settings): 8.3 min on 4 vCPUs (Intel Xeon)"}, {"method": "r²SCAN+U, at 300 K with vibrations", "program": "Our DFT code; the learned potential PET-OMat", "structure_from": "r²SCAN+U", "calculation": "quasi-harmonic phonons", "magnetic_order_of_its_ground_state": "antiferromagnetic", "notes": ["Learned potentials only chose its wavevectors and screened its stability."], "values": {"volume": 9.56}, "details": {"volume": "and 9.44 without them"}, "vCPU_hours": 723, "longest_run": "Our DFT code, r²SCAN+U single point, with its SCF unconverged (56 atoms, 48 k-points, spin-polarised): 95 min on 16 vCPUs (Intel Xeon)"}], "hybrid functionals": [{"method": "B3LYP", "program": "our DFT code", "values": {"volume": 9.61, "a": 8.135}, "magnetic_order": "antiferromagnetic", "vCPU_hours": 11, "longest_run": "Our DFT code, B3LYP relaxation (28 atoms, 32 k-points, spin-polarised, 5 steps): 9.4 min on 32 vCPUs (AMD EPYC)"}, {"method": "HSE06", "program": "our DFT code", "values": {"volume": 9.33, "a": 8.055}, "magnetic_order": "antiferromagnetic", "vCPU_hours": 13, "longest_run": "Our DFT code, HSE06 single point with band energies (28 atoms, 32 k-points, bands at 2 k-points, spin-polarised): 8.3 min on 16 vCPUs (AMD EPYC)"}, {"method": "HSE06+D3", "program": "our DFT code", "caution": "Some of these results are doubtful; see the notes after them.", "values": {"volume": 9.17, "a": 8.008}, "magnetic_order": "antiferromagnetic", "vCPU_hours": 18, "longest_run": "Our DFT code, HSE06+D3 relaxation (28 atoms, 32 k-points, spin-polarised, 4 steps): 18 min on 32 vCPUs (Intel Xeon)"}, {"method": "HSEsol", "program": "our DFT code", "values": {"volume": 9.07, "a": 7.978}, "magnetic_order": "antiferromagnetic", "vCPU_hours": 14, "longest_run": "Our DFT code, HSEsol relaxation (28 atoms, 32 k-points, spin-polarised, 5 steps): 11 min on 32 vCPUs (Intel Xeon)"}, {"method": "PBE0", "program": "our DFT code", "values": {"volume": 9.33, "a": 8.054}, "magnetic_order": "antiferromagnetic", "vCPU_hours": 17, "longest_run": "Our DFT code, PBE0 relaxation (28 atoms, 32 k-points, spin-polarised, 4 steps): 16 min on 32 vCPUs (Intel Xeon)"}, {"method": "r²SCAN0", "program": "our DFT code", "values": {"volume": 9.26, "a": 8.033}, "magnetic_order": "antiferromagnetic", "vCPU_hours": 18, "longest_run": "Our DFT code, r²SCAN0 single point with band energies (28 atoms, 32 k-points, bands at 2 k-points, spin-polarised): 14 min on 16 vCPUs (Intel Xeon)"}, {"method": "r²SCANh", "program": "our DFT code", "values": {"volume": 9.28, "a": 8.04}, "magnetic_order": "antiferromagnetic", "vCPU_hours": 16, "longest_run": "Our DFT code, r²SCANh relaxation (28 atoms, 32 k-points, spin-polarised, 4 steps): 15 min on 32 vCPUs (Intel Xeon)"}]}, "without_a_value": [{"methods": ["SCAN in VASP"], "why": "Our set-up doesn't run it."}, {"methods": ["OFR2 in VASP"], "why": "Our set-up doesn't run it."}, {"methods": ["r²SCAN-L in VASP"], "why": "Our set-up doesn't run it."}, {"methods": ["AFQMC on the volume"], "why": "Our set-up doesn't run it: As it's set up here, AFQMC walks closed shells at one k-point, so it takes only an insulator without moments, and this crystal isn't one."}], "notes_on_the_results": {"notes_on_several_methods": [{"methods": ["PBE+D3", "revPBE+D3", "r²SCAN+D3", "HSE06+D3"], "note": "D3's coefficients change steeply with this crystal's size, which may have given it a false cell, energy, modulus or magnetic order."}]}}